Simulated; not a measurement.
{"formula": "Ba2GaAlTe5", "space_group": "Cmc2_1", "property": "orbital make-up of the electronic states", "method": {"name": "r²SCAN+rVV10, with Löwdin's projections of the states", "program": "our DFT code", "known_error": "In our tests on 61 crystals, our DFT code and VASP agreed within 0.05 eV on a centre and 1 point on a share nine times in ten, but another choice of orbitals often changes a share by 10 to 60% of itself, and typically moves a centre by 0.1 eV, or by 0.3 for an early metal's d and 0.7 for a metal's p."}, "notes": ["Our DFT code projects the states on free atoms' orbitals, made orthogonal by Löwdin's method, and our own script averages over energy, so counts and shares are approximate.", "A shell's centre is the mean energy of the middle 80% of its filled states, over all its element's atoms, and its marks are the means around their 10% and 90% points. Its count includes its share of the bonds, so a formally empty shell has one too.", "Energies are from the valence-band top, and states are counted down to −17 eV. A shell may have gaps between its marks, so its centre is a mean and needn't be a level. Weight in a distant band can pull a mark far out, and the centre too.", "The shares of the highest filled and the lowest empty state are means over any states that are degenerate with them. Those within 0.3 eV can differ, since a flatter band nearby can outweigh that state.", "The rest of the states lies in shells that aren't named, such as most elements' outer s, or in no orbital, as between the atoms. Most metals' empty p shells aren't projected on, so their neighbours' counts and shares take in part of that weight.", "The empty d shell of Ba is projected on for the shares, and not for the counts.", "The d shell of Ba is wide enough to take in part of the neighbours' states, so its weight in the filled states can be too high.", "These states are calculated without spin–orbit coupling, which would split Ba 5p and Te 5p.", "The remaining notes are on the crystal's structure and ground state.", "Without spin–orbit coupling, a narrow gap in r²SCAN+rVV10 of a compound of Sb, Te, Hg or Tl can be too wide as well as too narrow.", "With spin–orbit coupling a gap in r²SCAN+rVV10 is usually too narrow, so it needn't be nearer the real one than the gap without."], "values": {"filled_shells": {"Ba 5p": {"electrons_per_atom": 6.0, "centre_eV": -13.13, "lower_mark_eV": -13.4, "upper_mark_eV": -12.4}, "Ga 4s": {"electrons_per_atom": 1.2, "centre_eV": -6.82, "lower_mark_eV": -11.4, "upper_mark_eV": -4.3}, "Ga 4p": {"electrons_per_atom": 1.9, "centre_eV": null, "lower_mark_eV": null, "upper_mark_eV": -1.5}, "Al 3p": {"electrons_per_atom": 1.8, "centre_eV": null, "lower_mark_eV": null, "upper_mark_eV": -1.8}, "Te 5s": {"electrons_per_atom": 1.8, "centre_eV": -10.54, "lower_mark_eV": -11.7, "upper_mark_eV": -7.8}, "Te 5p": {"electrons_per_atom": 4.8, "centre_eV": -1.93, "lower_mark_eV": -4.4, "upper_mark_eV": -0.6}}, "shares_within_0.3_eV_of_the_valence_band_top_percent": {"Te 5p": 89, "Ba 5d": 6, "Ga 4p": 2, "Al 3p": 1, "the rest": 2}, "shares_within_0.3_eV_of_the_conduction_band_bottom_percent": {"Te 5p": 30, "Ga 4s": 17, "Ba 5d": 9, "Al 3p": 8, "Te 5s": 6, "Ga 4p": 5, "the rest": 26}, "shares_of_the_highest_filled_state_percent": {"Te 5p": 93, "Ba 5d": 4, "Ga 4p": 1, "the rest": 2}, "shares_of_the_lowest_empty_state_percent": {"Te 5p": 32, "Ga 4s": 26, "Ba 5d": 8, "Al 3p": 7, "Te 5s": 6, "Ga 4p": 3, "the rest": 18}}, "structure": {"cell": {"a": 4.262, "b": 20.997, "c": 13.635}, "sites": [["Ba", "4a", 0, 0.1175, 0], ["Ba", "4a", 0, 0.1227, 0.389], ["Ga", "4a", 0, 0.4354, 0.2368], ["Al", "4a", 0, 0.2284, 0.6645], ["Te", "4a", 0, 0.0405, 0.628], ["Te", "4a", 0, 0.2831, 0.0305], ["Te", "4a", 0, 0.3129, 0.2971], ["Te", "4a", 0, 0.3511, 0.6939], ["Te", "4a", 0, 0.4947, 0.4033]], "relaxed_in": "r²SCAN+rVV10", "starting_structure": "a calculated one from the Alexandria database"}, "ground_state": {"method": "r²SCAN+rVV10", "program": "our DFT code", "energy_above_hull_meV_per_atom": 76, "magnetic_order": "none"}, "notes_on_the_results": {"notes": ["Part of Ga 4p lies far down, among the s bands, which pull its lower mark down to −10.9 eV, and can pull its centre too, which comes out at −4.62 eV, so neither is given as a value.", "Part of Al 3p lies far down, among the s bands, which pull its lower mark down to −11.0 eV, and can pull its centre too, which comes out at −4.82 eV, so neither is given as a value.", "The highest energy at which Ba 5p holds most of the states is −12.86 eV, and the next band begins 0.90 eV above that."]}, "run_times": {"this_property": ["Our DFT code, r²SCAN+rVV10 single point with density of states, 2 runs (18 atoms, 147 k-points, 676-point k-mesh for the density of states): 2.1 to 5.5 min each on 16 vCPUs.", "Of these, the runs added for the analysis of the shells (methods run: r²SCAN+rVV10) used 34 vCPU-minutes.", "Of these, the runs added for the analysis of the band edges (methods run: r²SCAN+rVV10) used 88 vCPU-minutes.", "A calculation may also rest on runs that weren't added for it."]}}